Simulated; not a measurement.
{"formula": "C7H7Ag2BrO8S", "space_group": "P-1", "property": "spin–orbit splittings at the band edges", "method": {"name": "r²SCAN with spin–orbit coupling", "program": "dft", "known_error": "In our tests on 11 semiconductors with no atom heavier than tellurium, r²SCAN's split-off energies were typically 5% under the measured ones (in Carrier and Wei, arXiv:cond-mat/0403409), while its gaps are usually too narrow, and its spin splittings have had only one test against measurement (Sakano et al., arXiv:1205.3005)."}, "notes": ["The bands, and so the gap, were made self-consistent with spin–orbit coupling, with no atom moved.", "The crystal has an inversion, which with time reversal keeps every level twofold, so no band's spins are split.", "Coordinates of k are in the reciprocal axes of the conventional cell.", "The remaining notes are on the crystal's structure and ground state.", "r²SCAN+rVV10 puts Cu's and Ag's filled d levels too high, so such a compound's gap is typically 0.8 to 1.5 eV too narrow, and can close."], "values": {"r²SCAN_gap_without_the_coupling_eV": 2.72, "r²SCAN_gap_with_the_coupling_eV": 2.68, "valence_top_at": "near k = (0.5, 0.33, 0.33)", "conduction_bottom_at": "zone-boundary point k = (0.5, 0, 0.5)", "valence_spin_splitting_meV": 0, "valence_spin_splitting_coefficient_α_eV_Å": 0, "conduction_spin_splitting_meV": 0, "conduction_spin_splitting_coefficient_α_eV_Å": 0}, "structure": {"cell": {"a": 6.47, "b": 9.288, "c": 10.101, "alpha": 82.81, "beta": 74.65, "gamma": 87.8}, "sites": [["Ag", "2i", 0.0335, 0.356, 0.4677], ["Ag", "2i", 0.347, -0.0248, 0.8579], ["H", "2i", 0.0599, 0.5998, 0.0991], ["H", "2i", 0.1849, 0.0574, 0.3782], ["H", "2i", 0.1871, 0.0775, 0.5268], ["H", "2i", 0.2807, 0.8034, 0.6563], ["H", "2i", 0.399, 0.2468, 0.6383], ["H", "2i", 0.4949, 0.8893, 0.611], ["H", "2i", 0.4705, 0.6775, 0.7665], ["C", "2i", 0.1883, 0.5825, 0.1499], ["C", "2i", 0.2536, 0.6962, 0.2054], ["C", "2i", 0.2887, 0.4483, 0.1608], ["C", "2i", 0.3104, 0.4839, 0.6437], ["C", "2i", 0.4207, 0.6789, 0.2711], ["C", "2i", 0.4519, 0.4273, 0.2262], ["C", "2i", 0.4812, 0.459, 0.7172], ["O", "2i", 0.0416, 0.1507, 0.8768], ["O", "2i", 0.0661, 0.9188, 0.3208], ["O", "2i", 0.2294, 0.6088, 0.6312], ["O", "2i", 0.2572, 0.3744, 0.5956], ["O", "2i", 0.235, 0.1235, 0.4317], ["O", "2i", 0.3073, 0.9601, 0.091], ["O", "2i", 0.3395, 0.8988, 0.6542], ["O", "2i", 0.5175, 0.2074, 0.6803], ["S", "2i", 0.134, 0.8689, 0.1841], ["Br", "2i", 0.2013, 0.2926, 0.0845]], "relaxed_in": "r²SCAN+rVV10", "starting_structure": "a measured one from the Crystallography Open Database"}, "ground_state": {"method": "r²SCAN+rVV10", "program": "dft", "energy_above_hull_meV_per_atom": 210, "magnetic_order": "none"}, "notes_on_the_results": {"notes": ["Without the coupling, neither edge is a threefold level that lies clear of the other bands, so no split-off energy is given.", "The remaining notes are on the crystal's structure and ground state.", "Its volume ends 5% smaller than in the measured structure from which it began. The calculation leaves out thermal and zero-point expansion."]}, "run_times": {"this_property": ["r²SCAN single point, 2 runs (52 atoms): 9 s (16 k-points) and 25 s (72 k-points) on 16 vCPUs (AMD EPYC).", "r²SCAN single point with band energies, 3 runs (52 atoms, 16 k-points): from 13 s (bands at 15 k-points) to 32 s (bands at 84 k-points) on 16 vCPUs (AMD EPYC), summing to 73 s.", "r²SCAN+SOC single point with band energies (52 atoms, 16 k-points, with a search for the band edges over many further k-points): 39 s on 16 vCPUs (AMD EPYC).", "Together these used 39 vCPU-minutes."]}}